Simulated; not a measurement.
{"material": "amorphous SiO₂/largely crystalline HfO₂ with an oxide layer of 50% Nd and 50% P", "family": "dipole layers between amorphous silica and largely crystalline hafnia", "design": {"dopant": "Nd", "codopant": "P", "share": 50}, "added_cations_1e14_per_cm2": {"Nd": 3.63, "P": 3.63}, "method": "Learned potentials made this structure. NEP89 quenched the two films, and PET-MAD relaxed them, and then, with every mass set to 25 u, melted the middle of the stack at 5000 K, held it at 3200 K for 4.5 ps, cooled it to 1400 K in 9 ps and then to 100 K, and relaxed it. r²SCAN in our DFT code at 500 eV (PAW, Γ point, dipole correction) then relaxed it for up to 12 steps, towards 0.12 eV/Å. Atoms tagged 0 stayed where the potentials put them, and those tagged 2 moved as one body. The undoped stacks' and crystalline oxides' values were calculated beforehand in our DFT code, with the same PAW files. A threshold shift is the vacuum step of a blank, which is the same stack with a layer of HfO₂, less this stack's. The learned potential is poor for open 4f shells, so it melted La in place of Nd, and only the DFT relaxation tells the two apart. There Nd is trivalent, with its 4f electrons held in the core, so their levels are left out of the gap. In trials with P alone, no chain of bonds joined the silica to the hafnia in 3 of 16 cells. The shift of such a cell is that of two separate faces with the oxide between them, and not of a bonded gate stack.", "check_against_measurements": "This method missed its check: for six elements, differences between mean shifts were 0.32 V off, where 0.25 was allowed and predicting no change gives 0.44. That supports a large change's direction, and not its size. The other quantities are unchecked. No measured shift was compared for Nd. No measured shift was compared for P.", "limits": "There is no silicon channel, gate metal or fixed charge, and the layer was put at the interface by hand. The potentials have no explicit long-range electrostatics. PET-MAD's energies favour large dipoles more than r²SCAN's do, so it probably exaggerates differences between layers. The slab's free faces can set its gap. The melt's height is fixed by an assumed volume for each oxide, which the added thickness mostly repeats.", "note": "This is one small glass. Its step scatters from glass to glass by 0.6 to 1.2 V, depending on the layer, so only the mean of many is a prediction. A state's shares are as our DFT code divides it among the atoms, and another division would give other shares.", "caution": "Some of these results are doubtful; see the notes after them.", "zero_of_the_shifts": "The blank only adds HfO₂ to HfO₂, which should shift nothing, yet its vacuum step lies 0.26 ± 0.05 V from that of the stack with no layer, for an unknown cause. So the zero of these shifts is unsure by about that much, and those from the blank were mostly more negative than the measured ones.", "threshold_shift_of_all_cells_V": {"mean": -0.519, "standard_error": 0.081, "cells": 128, "mean_from_the_stack_with_no_layer": -0.254}, "r2SCAN": {"vacuum_step_hafnia_less_silica_eV": -1.429, "slab_gap_eV": 4.027, "highest_filled_state_shares": {"O": 0.94, "Si": 0.0, "Hf": 0.04, "Nd": 0.01, "P": 0.01}, "lowest_empty_state_shares": {"O": 0.39, "Si": 0.0, "Hf": 0.61, "Nd": 0.0, "P": 0.0}, "threshold_shift_V": -0.266, "largest_force_left_eV_per_angstrom": 0.987, "dopants": {"Nd": {"effective_coordination_number": 5.7, "oxygen_bond_angstrom": 2.391, "share_of_its_oxygens_on_Si": 0.3, "share_of_its_oxygens_on_Hf": 0.43}, "P": {"effective_coordination_number": 3.91, "oxygen_bond_angstrom": 1.54, "share_of_its_oxygens_on_Si": 0.25, "share_of_its_oxygens_on_Hf": 0.31}}, "Si_O_Si_bridges": 43, "oxygens_on_one_Si": 10, "O_O_bonds": 0}, "structure_from_the_learned_potentials": {"cell_angstrom": [10.5, 10.5, 30.0], "elements": "O O O O O Si Si O O O O O O O Si O O Si O O O Si Si Si Si O O Si O O O Si O Si O O O O O O O Si O O O Si O Si O O Si Si O O Si O Si O O Si Si O O O Si O Si O O Si O Si O O O O Hf Hf O Hf Hf O O O O O O O O Hf O O Hf Hf O Hf O Hf Hf O O O Hf O Hf Hf O Hf O Hf O O O O Hf O Hf Hf O Hf O Hf O Hf O O O O O O O O O O O O O O O Hf Hf Hf O O O Nd Nd O O O P P P O Nd O O O P O O O O Nd O O O O", "tags": "000100001100000111100001011101001111100100100110101111101101001110011110211212212211111222212122211111211222112122121222111211122212112221212112111111111111111111111111", "positions_angstrom": [[8.595, 2.858, 5.235], [7.49, 2.323, 7.545], [4.572, 2.184, 7.829], [3.863, 7.128, 11.556], [8.938, 7.068, 8.486], [7.246, 3.088, 6.136], [4.482, 1.883, 6.24], [7.182, 4.684, 6.418], [8.135, 3.582, 12.183], [3.027, 1.144, 9.487], [0.291, 10.341, 7.899], [3.583, 8.041, 5.783], [9.866, 8.601, 6.193], [5.073, 6.066, 6.347], [10.054, 2.414, 5.837], [10.047, 5.162, 11.494], [1.951, 5.433, 12.193], [3.921, 2.567, 9.31], [4.958, 2.519, 10.573], [5.875, 2.416, 5.556], [7.478, 7.368, 6.385], [3.532, 6.531, 6.387], [8.811, 2.454, 8.467], [4.4, 8.68, 11.75], [6.568, 6.095, 6.921], [8.883, 3.664, 9.536], [1.124, 10.418, 12.135], [4.607, 2.78, 12.161], [2.935, 6.519, 7.907], [3.349, 4.15, 9.612], [10.207, 0.818, 5.499], [3.209, 9.513, 6.37], [5.843, 2.54, 13.139], [0.779, 9.187, 11.117], [8.27, 7.703, 13.042], [3.285, 1.796, 12.426], [8.969, 1.136, 9.379], [2.65, 5.409, 5.573], [6.499, 6.269, 8.542], [4.484, 9.485, 10.321], [4.184, 0.282, 5.995], [2.167, 3.931, 6.114], [1.229, 5.96, 9.733], [8.343, 9.506, 8.012], [10.048, 2.59, 7.447], [7.674, 6.791, 9.537], [6.424, 2.795, 17.185], [9.527, 10.202, 8.909], [7.717, 5.648, 10.665], [0.786, 3.398, 5.411], [3.465, 5.837, 12.492], [2.521, 0.418, 12.873], [9.944, 9.451, 10.259], [2.005, 9.185, 10.106], [0.806, 6.104, 11.296], [2.064, 4.099, 7.748], [3.204, 10.008, 9.429], [3.491, 9.604, 12.756], [1.741, 9.798, 5.775], [8.718, 4.413, 10.969], [8.673, 8.107, 7.217], [3.147, 9.31, 7.973], [0.614, 7.668, 11.668], [5.846, 8.511, 12.43], [7.39, 8.674, 11.961], [3.262, 2.797, 5.709], [2.335, 5.307, 8.819], [7.432, 8.105, 10.433], [7.88, 10.168, 12.014], [9.193, 7.005, 17.0], [8.37, 9.418, 14.859], [0.245, 10.005, 6.309], [3.865, 2.675, 24.699], [4.61, 2.719, 20.929], [0.002, 8.144, 14.306], [1.424, 2.674, 24.759], [8.818, 10.415, 16.782], [2.573, 4.423, 24.333], [9.073, 7.923, 22.745], [1.143, 9.65, 19.244], [10.485, 6.173, 23.235], [9.114, 9.678, 24.695], [7.099, 9.994, 17.616], [5.418, 7.926, 19.161], [7.786, 6.367, 20.666], [4.987, 9.709, 21.089], [4.598, 4.526, 15.216], [9.113, 2.678, 24.697], [6.672, 2.676, 24.752], [2.572, 0.923, 24.332], [6.353, 0.926, 22.934], [5.054, 6.157, 21.03], [7.819, 4.425, 24.326], [3.675, 4.619, 20.566], [1.424, 9.672, 24.758], [10.486, 2.675, 23.229], [9.076, 0.932, 22.741], [8.997, 0.779, 20.561], [3.569, 0.795, 20.642], [1.818, 9.891, 17.469], [2.424, 7.695, 18.866], [9.895, 0.37, 18.779], [2.572, 7.922, 24.335], [3.498, 6.44, 14.005], [1.076, 6.119, 19.319], [5.235, 6.176, 23.225], [6.349, 4.426, 22.935], [7.82, 7.924, 24.327], [2.539, 9.509, 20.735], [5.906, 2.715, 19.125], [3.825, 0.926, 22.747], [2.495, 6.251, 20.905], [6.673, 6.176, 24.75], [3.866, 9.678, 24.704], [9.074, 7.924, 20.715], [3.824, 7.929, 22.748], [3.722, 7.864, 20.487], [7.822, 0.926, 24.324], [1.101, 0.924, 22.943], [10.488, 9.673, 23.228], [7.297, 4.084, 19.688], [9.014, 4.5, 20.6], [9.838, 2.621, 20.972], [5.235, 2.675, 23.226], [0.2, 6.373, 17.194], [4.771, 0.895, 19.007], [7.178, 1.341, 19.916], [1.099, 4.426, 22.947], [1.426, 6.173, 24.765], [3.868, 6.176, 24.701], [10.267, 9.729, 21.16], [6.674, 9.676, 24.753], [7.806, 9.428, 20.424], [5.725, 6.672, 15.128], [9.07, 4.431, 22.742], [3.822, 4.429, 22.745], [9.114, 6.175, 24.706], [10.319, 6.111, 21.111], [1.101, 7.92, 22.946], [6.194, 9.88, 19.301], [5.234, 9.676, 23.229], [6.418, 6.09, 19.238], [8.638, 6.89, 15.381], [6.351, 7.926, 22.936], [1.887, 1.226, 19.713], [8.21, 1.472, 13.21], [6.625, 4.825, 13.905], [0.01, 0.486, 15.771], [4.379, 4.481, 12.345], [7.605, 1.275, 15.546], [9.0, 8.102, 14.408], [7.717, 2.58, 16.381], [4.354, 6.025, 15.334], [2.075, 0.63, 14.433], [1.66, 8.133, 16.186], [2.212, 4.325, 19.242], [7.944, 6.553, 17.936], [8.88, 2.252, 17.327], [0.836, 1.507, 14.974], [1.376, 2.562, 15.918], [0.018, 2.005, 13.802], [10.138, 4.592, 19.021], [7.968, 3.726, 15.415], [0.744, 2.639, 18.182], [10.455, 7.93, 19.341], [9.572, 8.593, 17.044], [4.965, 4.609, 18.963], [3.498, 6.582, 16.445]]}, "structure_after_r2SCAN": {"cell_angstrom": [10.5, 10.5, 30.0], "elements": "O O O O O Si Si O O O O O O O Si O O Si O O O Si Si Si Si O O Si O O O Si O Si O O O O O O O Si O O O Si O Si O O Si Si O O Si O Si O O Si Si O O O Si O Si O O Si O Si O O O O Hf Hf O Hf Hf O O O O O O O O Hf O O Hf Hf O Hf O Hf Hf O O O Hf O Hf Hf O Hf O Hf O O O O Hf O Hf Hf O Hf O Hf O Hf O O O O O O O O O O O O O O O Hf Hf Hf O O O Nd Nd O O O P P P O Nd O O O P O O O O Nd O O O O", "tags": "000100001100000111100001011101001111100100100110101111101101001110011110211212212211111222212122211111211222112122121222111211122212112221212112111111111111111111111111", "positions_angstrom": [[8.595, 2.858, 5.235], [7.49, 2.323, 7.545], [4.572, 2.184, 7.829], [3.921, 7.144, 11.84], [8.938, 7.068, 8.486], [7.246, 3.088, 6.136], [4.482, 1.883, 6.24], [7.182, 4.684, 6.418], [8.076, 3.56, 12.167], [2.996, 1.119, 9.471], [0.291, 10.341, 7.899], [3.583, 8.041, 5.783], [9.866, 8.601, 6.193], [5.073, 6.066, 6.347], [10.054, 2.414, 5.837], [10.061, 5.082, 11.469], [1.963, 5.41, 12.12], [3.888, 2.544, 9.312], [4.87, 2.472, 10.621], [5.875, 2.416, 5.556], [7.478, 7.368, 6.385], [3.532, 6.531, 6.387], [8.811, 2.454, 8.467], [4.401, 8.73, 11.878], [6.568, 6.095, 6.921], [8.845, 3.666, 9.518], [1.093, 10.37, 12.121], [4.503, 2.731, 12.203], [2.935, 6.519, 7.907], [3.34, 4.142, 9.614], [10.207, 0.818, 5.499], [3.209, 9.513, 6.37], [5.759, 2.446, 13.141], [0.746, 9.146, 11.103], [8.194, 7.327, 12.914], [3.168, 1.786, 12.522], [8.972, 1.135, 9.38], [2.65, 5.409, 5.573], [6.499, 6.269, 8.542], [4.407, 9.455, 10.398], [4.184, 0.282, 5.995], [2.167, 3.931, 6.114], [1.214, 5.972, 9.708], [8.343, 9.506, 8.012], [10.048, 2.59, 7.447], [7.67, 6.791, 9.533], [5.853, 2.075, 16.942], [9.527, 10.202, 8.909], [7.732, 5.644, 10.653], [0.786, 3.398, 5.411], [3.427, 5.787, 12.605], [2.41, 0.388, 12.964], [9.932, 9.4, 10.22], [1.961, 9.139, 10.081], [0.784, 6.077, 11.274], [2.064, 4.099, 7.748], [3.17, 9.976, 9.449], [3.454, 9.631, 12.868], [1.741, 9.798, 5.775], [8.695, 4.39, 10.96], [8.673, 8.107, 7.217], [3.147, 9.31, 7.973], [0.576, 7.632, 11.676], [5.898, 8.758, 12.453], [7.442, 8.57, 11.986], [3.262, 2.797, 5.709], [2.335, 5.307, 8.819], [7.365, 8.091, 10.426], [8.263, 9.923, 12.179], [8.711, 6.358, 16.888], [8.318, 8.873, 14.815], [0.245, 10.005, 6.309], [3.25, 1.879, 24.509], [4.043, 1.908, 20.745], [-0.13, 7.424, 14.392], [0.809, 1.878, 24.57], [8.399, 9.829, 16.657], [1.958, 3.627, 24.144], [8.458, 7.127, 22.555], [0.507, 9.009, 19.025], [9.87, 5.377, 23.045], [8.499, 8.882, 24.506], [6.617, 9.535, 17.428], [4.95, 7.14, 18.984], [7.249, 5.613, 20.376], [4.428, 8.922, 20.882], [4.89, 4.64, 15.446], [8.498, 1.882, 24.508], [6.057, 1.88, 24.563], [1.957, 0.127, 24.143], [5.738, 0.13, 22.745], [4.508, 5.349, 20.829], [7.204, 3.629, 24.137], [3.122, 3.81, 20.392], [0.808, 8.876, 24.568], [9.871, 1.879, 23.04], [8.461, 0.136, 22.552], [8.367, 0.027, 20.412], [3.03, -0.026, 20.424], [1.27, 8.898, 17.297], [2.129, 6.477, 18.528], [9.352, -0.247, 18.637], [1.957, 7.126, 24.146], [3.203, 6.102, 14.197], [0.555, 5.288, 19.203], [4.619, 5.38, 23.035], [5.734, 3.63, 22.746], [7.205, 7.128, 24.138], [2.005, 8.648, 20.348], [5.331, 1.925, 18.894], [3.21, 0.13, 22.558], [1.933, 5.457, 20.785], [6.058, 5.38, 24.561], [3.251, 8.882, 24.515], [8.564, 7.151, 20.517], [3.209, 7.133, 22.558], [3.201, 7.011, 20.232], [7.207, 0.13, 24.135], [0.486, 0.128, 22.754], [9.873, 8.877, 23.039], [6.714, 3.298, 19.483], [8.414, 3.732, 20.41], [9.253, 1.851, 20.789], [4.62, 1.879, 23.036], [-0.294, 5.706, 17.082], [4.205, 0.107, 18.786], [6.552, 0.571, 19.815], [0.484, 3.63, 22.758], [0.81, 5.377, 24.576], [3.253, 5.38, 24.512], [9.668, 8.981, 20.981], [6.058, 8.88, 24.563], [7.287, 8.632, 20.13], [5.613, 6.691, 14.374], [8.455, 3.635, 22.553], [3.206, 3.633, 22.556], [8.499, 5.379, 24.517], [9.723, 5.311, 20.956], [0.486, 7.124, 22.757], [5.652, 9.099, 19.04], [4.619, 8.88, 23.04], [5.873, 5.282, 18.973], [8.31, 6.312, 15.199], [5.735, 7.13, 22.746], [1.341, 0.442, 19.509], [7.954, 1.414, 13.145], [6.675, 4.677, 13.865], [-0.256, 0.26, 15.958], [4.355, 4.431, 12.44], [7.294, 0.725, 15.32], [8.875, 7.548, 14.334], [7.222, 1.975, 16.255], [4.496, 6.087, 15.203], [1.813, 0.579, 14.474], [1.561, 7.016, 16.245], [1.613, 3.458, 19.163], [7.408, 5.75, 17.653], [8.278, 1.641, 17.314], [0.5, 1.277, 15.071], [0.975, 2.385, 15.997], [-0.374, 1.716, 13.912], [9.554, 3.851, 18.85], [7.553, 3.175, 15.38], [0.119, 1.919, 18.107], [10.108, 7.153, 19.3], [8.894, 7.942, 17.162], [4.378, 3.795, 18.767], [3.956, 6.854, 16.382]]}, "notes_on_the_results": {"known_limit": "Where our DFT code holds a lanthanide's 4f shell in the core, it uses pslibrary's PAW files with an added f projector. That projector was set by agreement with VASP, so a repeat in VASP isn't wholly independent. "}, "run_times": ["melt and quench of 2 cells with the learned potential PET-MAD, 64 runs (168 atoms): 2,090 to 5,038 s each on 4 vCPUs (AMD EPYC, Intel Xeon).", "r²SCAN relaxation in our DFT code, 128 runs (168 atoms): 156 to 801 s each on 16 vCPUs (AMD EPYC, Intel Xeon).", "HSE06 single point in our DFT code, 4 runs (168 atoms): 459 to 855 s each on 16 vCPUs (AMD EPYC, Intel Xeon)."]}